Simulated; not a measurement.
{"material": "LaSi₂ on InGaAs₂(001)", "family": "semiconductors under one contact", "design": {"semiconductor": "InGaAs2", "face": "(001)", "contact": "LaSi2"}, "name": "LaSi₂ on InGaAs₂(001)", "semiconductor": "InGaAs2", "semiconductor_face": "(001)", "contact": "LaSi2", "contact_structure": "ThSi₂ type", "contact_space_group": "I4_1/amd", "spin": "none, so any magnetic order is left out", "terminating_element": null, "segregated_element": null, "method": "Periodic cells of alternating semiconductor and contact, each with two interfaces and its own orientation of the contact, which takes the strain. The learned potential PET-MAD chose each cell's endings and arrangement. Our DFT code then relaxed all but the semiconductor's middle in r²SCAN (PAW, 480 eV). A barrier joins r²SCAN's Fermi level to the bulk's HSE06 band edges through the electrostatic potential in that middle, with spin–orbit coupling in the valence edge. It and the interface energy are means of the cell's two interfaces. The interface energy is against the bulk semiconductor and the strained contact, whose strain energy is the learned potential's, at the chemical potentials given, which are in the middle of any range that is left free, and against the pure element for any added atoms. That with no reservoir has each cell at the potentials that favour it least, of those that the two crystals allow with the difference between the two mixed elements held as given. A relaxation has settled once its forces are under 0.12 eV/Å and the next step promises under 0.03 eV, or once they are under 0.35 eV/Å and two steps have gained under 0.03 eV.", "check_against_measurements": {"summary": "The calculated electron barriers were compared with 84 published values, for cleanly laid metals and a few silicides on 16 semiconductors, and their difference between two semiconductors under one contact was 0.42 eV off (root mean square), or 0.38 eV without two partly finished cases. Diamond, SiC, GaN and ZnO were then set aside, as their barriers had been 0.6 to 1.2 eV off in separate checks of changing the contact, and on the other eleven it was 0.30 eV off, against 0.58 eV for predicting none, with barriers that were 0.16 eV too low on average, and nearly 0.4 eV on ZnS, ZnTe and CdTe. The difference between two contacts on one III–V crystal was worse than predicting none, and so was that between two nitrides or other such compounds on Si or Ge. On Ge, counting a later comparison, six of the seven contacts that were calculated under 0.35 eV measure 0.49 to 0.60. The ordered alloys, InAs, GaSb, AlSb, AlP, BP, BAs, BeTe, CdSe, the polar faces of CdS, compound contacts on any of these but Si and Ge, hole barriers, interface energies and the effect of changing the face are unchecked.", "properties": {"electron barrier": {"bar": "missed, with an error in a change of 0.42 eV, against a bar of 0.40 and 1.50 for predicting no change, once two partly finished cases are counted", "least_change_taken_as_resolved": "0.45 eV"}}, "failed": {"a barrier's change between two contacts on one III–V crystal": "an error in a change of 0.22 eV, against a bar of 0.40 and 0.17 for predicting no change", "a barrier's change between two nitrides or other such compounds on Si or Ge": "an error in a change of 0.36 eV, against a bar of 0.40 and 0.26 for predicting no change"}}, "notes": ["arsenic's chemical potential is against its layers as r²SCAN relaxed them, which lie much further apart than in grey arsenic", "every interface is clean and at 0 K; the search lets the outer 3 to 4 Å of each crystal mix, which for a reactive metal can take up most or all of the contact, as that may be only 11 Å thick", "the search is short and can miss the lowest arrangement, and the barriers have no image lowering or band bending", "the k-mesh is shifted to leave out the zone's centre, so states at a band's very edge aren't sampled; a negative barrier means that the Fermi level lies in the band, and its size is rough", "VASP supplied the band edges' small steps from the k-mesh to the true extrema, and the spin–orbit shift", "the two mixed elements' chemical potentials differ as the energies of formation of InAs and GaAs do, or as nearly as the contact allows", "InGaAs₂ is an ordered crystal, which stands for the alloy with equal parts"], "caution": "Some of these results are doubtful; see the notes after them.", "electron_barrier_eV": -0.13, "hole_barrier_eV": 0.65, "hse06_band_gap_eV": 0.52, "interface_energy_J_per_m2": -0.47, "interface_energy_with_no_reservoir_J_per_m2": 0.46, "values_are": "means over the cells", "cells_without_a_result": 0, "barrier_standard_error_eV": 0.2, "barrier_standard_error_is": "from the difference between a cell's two interfaces", "chemical_potentials_against_the_elements_eV": {"In": -0.36, "Ga": -0.49, "As": -0.36, "La": -1.06, "Si": -0.53}, "cells": [{"contact_face": "(001)", "contact_strains_percent": [-5.1, -5.1], "area_angstrom2": 69.0, "formula": "As35Ga16In16La22Si30", "electron_barrier_eV": -0.2, "hole_barrier_eV": 0.72, "interface_energy_J_per_m2": -0.62, "k_mesh": [4, 4, 1], "largest_force_eV_per_angstrom": 0.095, "relaxation_settled": true, "thickest_mixed_layer_angstrom": 2.5, "contact_atoms": 52, "contact_atoms_over_3.6_angstrom_from_the_semiconductors": 37, "structure_from_the_learned_potential": {"lattice_angstrom": [[8.308, 0.0, 0.0], [0.0, 8.308, 0.0], [4.147, -2.087, 41.435]], "species": ["Si", "Si", "Si", "Si", "Si", "Si", "La", "La", "La", "La", "As", "As", "As", "In", "In", "In", "In", "As", "As", "As", "As", "Ga", "Ga", "Ga", "Ga", "As", "As", "As", "As", "In", "In", "In", "In", "As", "As", "As", "As", "Ga", "Ga", "Ga", "Ga", "As", "As", "As", "As", "In", "In", "In", "In", "As", "As", "As", "As", "Ga", "Ga", "Ga", "Ga", "As", "As", "As", "As", "In", "In", "In", "In", "As", "As", "As", "As", "La", "La", "Ga", "Ga", "Ga", "Ga", "As", "As", "As", "As", "La", "La", "La", "La", "Si", "Si", "Si", "Si", "Si", "Si", "Si", "Si", "La", "La", "La", "La", "Si", "Si", "Si", "Si", "Si", "Si", "Si", "Si", "La", "La", "La", "La", "Si", "Si", "Si", "Si", "Si", "Si", "Si", "Si", "La", "La", "La", "La"], "cartesian_positions_angstrom": [[4.155, 8.313, -15.419], [8.313, 8.312, -15.415], [0.068, 4.159, -15.391], [4.094, 4.16, -15.393], [6.234, 4.16, -14.376], [6.233, 8.315, -14.27], [4.19, 2.092, -13.052], [4.188, 6.227, -13.052], [8.285, 2.093, -13.051], [8.283, 6.229, -13.048], [2.078, 4.162, -11.954], [6.234, 4.159, -11.999], [2.08, 8.316, -11.934], [6.23, 6.703, -10.366], [6.237, 1.615, -10.365], [2.081, 6.232, -10.12], [2.081, 2.1, -10.121], [8.236, 6.245, -8.677], [8.238, 2.079, -8.674], [4.233, 2.076, -8.674], [4.231, 6.241, -8.672], [0.008, 0.007, -7.279], [8.288, 4.163, -7.297], [4.153, 0.005, -7.276], [4.183, 4.158, -7.294], [6.236, 8.309, -5.925], [6.236, 4.154, -5.92], [2.081, 0.0, -5.928], [2.081, 4.155, -5.957], [6.231, 6.231, -4.323], [6.231, 2.077, -4.323], [2.077, 6.231, -4.323], [2.077, 2.077, -4.323], [0.0, 6.231, -2.726], [8.308, 2.077, -2.726], [4.154, 6.231, -2.726], [4.154, 2.077, -2.726], [0.0, 0.0, -1.363], [8.308, 4.154, -1.363], [4.154, 0.0, -1.363], [4.154, 4.154, -1.363], [6.231, 8.308, 0.0], [6.231, 4.154, 0.0], [2.077, 0.0, 0.0], [2.077, 4.154, 0.0], [6.231, 6.231, 1.597], [6.231, 2.077, 1.597], [2.077, 6.231, 1.597], [2.077, 2.077, 1.597], [0.0, 6.231, 3.195], [8.308, 2.077, 3.195], [4.154, 6.231, 3.195], [4.154, 2.077, 3.195], [0.0, 0.0, 4.557], [8.308, 4.154, 4.557], [4.154, 0.0, 4.557], [4.154, 4.154, 4.557], [6.23, 8.303, 5.916], [6.23, 4.149, 5.916], [2.077, -0.006, 5.958], [2.077, 4.148, 5.958], [6.218, 2.071, 7.49], [6.218, 6.225, 7.49], [2.072, 2.07, 7.575], [2.073, 6.224, 7.575], [8.287, 2.057, 9.246], [4.159, 2.064, 9.255], [8.287, 6.211, 9.246], [4.159, 6.218, 9.255], [6.217, 4.138, 10.44], [6.217, 8.292, 10.44], [3.271, 8.294, 10.749], [0.85, 8.281, 10.722], [3.271, 4.139, 10.749], [0.85, 4.127, 10.723], [6.228, 6.216, 12.786], [6.228, 2.062, 12.786], [2.081, 6.212, 12.964], [2.081, 2.058, 12.964], [0.017, 8.294, 13.936], [0.017, 4.139, 13.936], [4.144, 4.14, 13.948], [4.144, 8.294, 13.948], [6.235, 6.214, 15.2], [6.235, 2.06, 15.2], [2.076, 6.216, 15.313], [2.077, 2.062, 15.313], [6.238, 8.292, 16.368], [6.238, 4.138, 16.368], [2.081, 4.139, 16.441], [2.081, 8.294, 16.441], [8.283, 2.066, 17.625], [8.284, 6.22, 17.625], [4.178, 2.066, 17.624], [4.178, 6.22, 17.624], [2.075, 4.141, 18.819], [2.075, 8.298, 18.819], [6.228, 4.142, 18.812], [6.228, 8.297, 18.812], [8.298, 4.148, 20.021], [8.298, 8.304, 20.021], [4.159, 4.147, 20.021], [4.159, 8.303, 20.021], [2.077, 6.224, 21.217], [2.077, 2.07, 21.224], [6.231, 6.224, 21.225], [6.231, 2.07, 21.225], [8.311, 4.141, 22.422], [8.311, 8.304, 22.422], [4.153, 4.141, 22.424], [4.154, 8.304, 22.423], [8.316, 6.222, 23.625], [8.328, 2.068, 23.643], [4.143, 6.222, 23.628], [4.132, 2.068, 23.646], [6.228, 4.16, 24.79], [6.228, 8.294, 24.79], [2.076, 4.159, 24.779], [2.076, 8.291, 24.779]]}, "structure_relaxed_in_r2scan": {"lattice_angstrom": [[8.308, 0.0, 0.0], [0.0, 8.308, 0.0], [4.147, -2.09, 41.516]], "species": ["Si", "Si", "Si", "Si", "Si", "Si", "La", "La", "La", "La", "As", "As", "As", "In", "In", "In", "In", "As", "As", "As", "As", "Ga", "Ga", "Ga", "Ga", "As", "As", "As", "As", "In", "In", "In", "In", "As", "As", "As", "As", "Ga", "Ga", "Ga", "Ga", "As", "As", "As", "As", "In", "In", "In", "In", "As", "As", "As", "As", "Ga", "Ga", "Ga", "Ga", "As", "As", "As", "As", "In", "In", "In", "In", "As", "As", "As", "As", "La", "La", "Ga", "Ga", "Ga", "Ga", "As", "As", "As", "As", "La", "La", "La", "La", "Si", "Si", "Si", "Si", "Si", "Si", "Si", "Si", "La", "La", "La", "La", "Si", "Si", "Si", "Si", "Si", "Si", "Si", "Si", "La", "La", "La", "La", "Si", "Si", "Si", "Si", "Si", "Si", "Si", "Si", "La", "La", "La", "La"], "cartesian_positions_angstrom": [[4.125, 8.314, -15.416], [8.345, 8.314, -15.416], [0.094, 4.159, -15.357], [4.065, 4.159, -15.356], [6.234, 4.16, -14.378], [6.235, 8.314, -14.304], [4.203, 2.097, -13.064], [4.203, 6.222, -13.064], [8.267, 2.098, -13.064], [8.266, 6.222, -13.064], [2.082, 4.159, -11.899], [6.235, 4.16, -12.011], [2.081, 8.313, -11.871], [6.234, 6.78, -10.402], [6.234, 1.536, -10.403], [2.08, 6.233, -10.101], [2.08, 2.084, -10.102], [8.219, 6.237, -8.664], [8.219, 2.078, -8.663], [4.249, 2.077, -8.663], [4.249, 6.236, -8.662], [0.014, 0.003, -7.289], [8.284, 4.158, -7.3], [4.146, 0.002, -7.288], [4.184, 4.156, -7.3], [6.234, 8.309, -5.921], [6.234, 4.155, -5.907], [2.079, 0.0, -5.918], [2.08, 4.155, -5.95], [6.231, 6.231, -4.323], [6.231, 2.077, -4.323], [2.077, 6.231, -4.323], [2.077, 2.077, -4.323], [0.0, 6.231, -2.726], [8.308, 2.077, -2.726], [4.154, 6.231, -2.726], [4.154, 2.077, -2.726], [0.0, 0.0, -1.363], [8.308, 4.154, -1.363], [4.154, 0.0, -1.363], [4.154, 4.154, -1.363], [6.231, 8.308, 0.0], [6.231, 4.154, 0.0], [2.077, 0.0, 0.0], [2.077, 4.154, 0.0], [6.231, 6.231, 1.597], [6.231, 2.077, 1.597], [2.077, 6.231, 1.597], [2.077, 2.077, 1.597], [0.0, 6.231, 3.195], [8.308, 2.077, 3.195], [4.154, 6.231, 3.195], [4.154, 2.077, 3.195], [0.0, 0.0, 4.557], [8.308, 4.154, 4.557], [4.154, 0.0, 4.557], [4.154, 4.154, 4.557], [6.23, 8.303, 5.9], [6.23, 4.151, 5.9], [2.077, -0.006, 5.946], [2.077, 4.15, 5.946], [6.227, 2.072, 7.481], [6.227, 6.226, 7.484], [2.071, 2.072, 7.579], [2.071, 6.226, 7.584], [8.294, 2.065, 9.213], [4.158, 2.066, 9.212], [8.294, 6.22, 9.22], [4.158, 6.22, 9.219], [6.227, 4.142, 10.436], [6.227, 8.298, 10.436], [3.281, 8.3, 10.7], [0.86, 8.298, 10.709], [3.282, 4.139, 10.7], [0.86, 4.138, 10.708], [6.225, 6.219, 12.762], [6.225, 2.065, 12.765], [2.072, 6.219, 12.936], [2.072, 2.065, 12.929], [0.003, 8.296, 13.885], [0.003, 4.14, 13.885], [4.139, 4.14, 13.884], [4.139, 8.296, 13.884], [6.226, 6.219, 15.15], [6.226, 2.065, 15.158], [2.071, 6.219, 15.273], [2.071, 2.065, 15.268], [6.228, 8.296, 16.325], [6.228, 4.142, 16.325], [2.075, 4.142, 16.426], [2.075, 8.297, 16.426], [8.276, 2.066, 17.59], [8.28, 6.22, 17.572], [4.179, 2.066, 17.59], [4.175, 6.22, 17.573], [2.073, 4.148, 18.794], [2.073, 8.293, 18.794], [6.226, 4.149, 18.776], [6.226, 8.293, 18.776], [8.29, 4.151, 20.081], [8.291, 8.292, 20.081], [4.164, 4.151, 20.082], [4.164, 8.292, 20.082], [2.072, 6.223, 21.249], [2.072, 2.068, 21.261], [6.227, 6.222, 21.265], [6.227, 2.068, 21.266], [8.315, 4.128, 22.497], [8.315, 8.318, 22.497], [4.137, 4.129, 22.498], [4.137, 8.318, 22.498], [8.315, 6.223, 23.703], [8.312, 2.069, 23.741], [4.139, 6.224, 23.705], [4.142, 2.069, 23.742], [6.227, 4.161, 24.81], [6.227, 8.286, 24.81], [2.072, 4.156, 24.826], [2.072, 8.291, 24.826]]}}, {"contact_face": "(001)", "contact_strains_percent": [-5.1, -5.1], "area_angstrom2": 86.3, "formula": "As45Ga20In20La32Si50", "electron_barrier_eV": -0.06, "hole_barrier_eV": 0.58, "interface_energy_J_per_m2": -0.32, "rough_electron_barriers_at_the_semiconductors_upper_and_lower_faces_from_the_field_in_its_middle_eV": [0.33, -0.45], "k_mesh": [4, 4, 1], "largest_force_eV_per_angstrom": 0.09, "relaxation_settled": true, "thickest_mixed_layer_angstrom": 2.8, "contact_atoms": 82, "contact_atoms_over_3.6_angstrom_from_the_semiconductors": 63, "structure_from_the_learned_potential": {"lattice_angstrom": [[4.154, 8.308, 0.0], [-8.308, 4.154, 0.0], [0.238, -1.714, 46.076]], "species": ["Si", "Si", "Si", "Si", "Si", "Si", "Si", "Si", "Si", "Si", "La", "La", "La", "La", "La", "As", "As", "As", "As", "As", "In", "In", "In", "In", "In", "La", "As", "As", "As", "As", "As", "Ga", "Ga", "Ga", "Ga", "Ga", "As", "As", "As", "As", "As", "In", "In", "In", "In", "In", "As", "As", "As", "As", "As", "Ga", "Ga", "Ga", "Ga", "Ga", "As", "As", "As", "As", "As", "In", "In", "In", "In", "In", "As", "As", "As", "As", "As", "Ga", "Ga", "Ga", "Ga", "Ga", "As", "As", "As", "As", "As", "In", "In", "In", "In", "In", "As", "As", "As", "As", "As", "Ga", "Ga", "Ga", "Ga", "La", "As", "As", "Ga", "As", "As", "As", "La", "La", "La", "La", "La", "Si", "Si", "Si", "Si", "Si", "Si", "Si", "Si", "Si", "Si", "La", "La", "La", "La", "La", "Si", "Si", "Si", "Si", "Si", "Si", "Si", "Si", "Si", "Si", "La", "La", "La", "La", "La", "Si", "Si", "Si", "Si", "Si", "Si", "Si", "Si", "Si", "Si", "La", "La", "La", "La", "La", "Si", "Si", "Si", "Si", "Si", "Si", "Si", "Si", "Si", "Si", "La", "La", "La", "La", "La"], "cartesian_positions_angstrom": [[1.293, 6.639, -16.13], [-1.235, 9.991, -16.131], [-2.046, 4.163, -16.09], [0.441, 0.826, -16.085], [-4.533, 7.498, -16.084], [0.025, 8.312, -15.044], [2.524, 5.009, -14.918], [-2.476, 11.61, -14.92], [-0.844, 2.478, -14.902], [-3.264, 5.835, -14.903], [-6.204, 6.236, -13.639], [-0.362, 5.41, -13.702], [-3.743, 2.914, -13.705], [2.94, 7.871, -13.634], [-2.89, 8.759, -13.626], [0.022, 8.317, -12.713], [-0.83, 2.565, -12.468], [-3.266, 5.759, -12.457], [-6.628, 3.443, -12.423], [-5.787, 9.036, -12.423], [2.172, 9.26, -10.474], [-2.157, 7.37, -10.449], [-6.226, 6.238, -10.445], [2.189, 6.422, -10.224], [-2.172, 10.211, -10.225], [-2.075, 4.158, -9.869], [-0.064, 6.254, -8.83], [0.08, 10.374, -8.827], [-0.02, 2.071, -8.735], [-4.127, 6.244, -8.731], [-4.147, 10.388, -8.532], [-4.187, 4.181, -7.287], [-4.129, 8.268, -7.255], [-0.018, 0.049, -7.257], [0.037, 4.137, -7.29], [0.005, 8.315, -7.325], [-6.233, 4.157, -5.931], [2.084, 4.152, -5.931], [2.054, 8.313, -5.932], [-2.074, 4.155, -5.963], [-2.045, 8.303, -5.933], [-2.077, 10.385, -4.323], [-6.231, 6.231, -4.323], [2.077, 6.231, -4.323], [-2.077, 2.077, -4.323], [-2.077, 6.231, -4.323], [-4.154, 2.077, -2.726], [-4.154, 6.231, -2.726], [-4.154, 10.385, -2.726], [0.0, 2.077, -2.726], [0.0, 6.231, -2.726], [-4.154, 4.154, -1.363], [-4.154, 8.308, -1.363], [0.0, 0.0, -1.363], [0.0, 4.154, -1.363], [0.0, 8.308, -1.363], [-6.231, 4.154, 0.0], [2.077, 4.154, 0.0], [2.077, 8.308, 0.0], [-2.077, 4.154, 0.0], [-2.077, 8.308, 0.0], [-2.077, 10.385, 1.597], [-6.231, 6.231, 1.597], [2.077, 6.231, 1.597], [-2.077, 2.077, 1.597], [-2.077, 6.231, 1.597], [-4.154, 2.077, 3.195], [-4.154, 6.231, 3.195], [-4.154, 10.385, 3.195], [0.0, 2.077, 3.195], [0.0, 6.231, 3.195], [-4.154, 4.154, 4.557], [-4.154, 8.308, 4.557], [0.0, 0.0, 4.557], [0.0, 4.154, 4.557], [0.0, 8.308, 4.557], [-6.26, 4.089, 5.94], [2.086, 4.26, 5.914], [2.083, 8.285, 5.954], [-2.062, 4.127, 5.906], [-2.08, 8.3, 5.914], [-6.277, 6.276, 7.361], [-1.958, 6.21, 7.478], [-2.086, 2.067, 7.535], [-2.12, 10.307, 7.596], [2.109, 6.268, 7.671], [-4.159, 6.088, 8.831], [0.047, 2.295, 9.05], [-0.019, 10.234, 9.144], [-0.015, 6.269, 9.266], [-4.136, 10.383, 9.342], [-4.222, 4.067, 10.263], [-8.003, 4.384, 10.286], [-0.207, 4.218, 10.645], [0.195, 8.3, 10.709], [-4.059, 7.128, 11.461], [2.482, 8.544, 11.717], [-6.067, 4.556, 11.835], [-4.931, 10.322, 11.852], [-2.412, 4.292, 11.865], [1.541, 4.463, 12.432], [-1.26, 8.282, 12.799], [-4.634, 2.865, 14.005], [-7.245, 6.15, 14.166], [-1.271, 5.413, 14.286], [1.856, 7.715, 14.401], [-3.886, 8.786, 14.489], [-4.313, 5.794, 15.365], [-1.794, 2.413, 15.451], [-3.419, 11.616, 15.474], [-0.95, 8.287, 15.556], [1.488, 4.913, 15.638], [-3.056, 4.107, 16.616], [-0.564, 0.764, 16.701], [-5.574, 7.372, 16.715], [-2.164, 9.983, 16.721], [0.25, 6.581, 16.846], [-2.637, 7.019, 17.91], [-5.118, 10.325, 17.959], [0.699, 9.509, 17.932], [-5.947, 4.522, 17.902], [-0.163, 3.673, 17.941], [-3.067, 4.116, 19.067], [-5.541, 7.414, 19.121], [0.263, 6.598, 19.198], [-2.212, 9.915, 19.128], [-0.543, 0.768, 19.112], [-1.413, 5.341, 20.331], [-3.878, 8.666, 20.332], [1.941, 7.846, 20.343], [-4.712, 2.867, 20.317], [-7.2, 6.173, 20.325], [-1.808, 2.447, 21.514], [-4.298, 5.763, 21.525], [1.52, 4.928, 21.539], [-0.978, 8.267, 21.541], [-3.466, 11.58, 21.531], [-1.391, 5.35, 22.733], [-3.884, 8.671, 22.737], [1.935, 7.846, 22.739], [-4.71, 2.862, 22.728], [-7.209, 6.176, 22.731], [-0.151, 3.682, 23.937], [-2.641, 7.008, 23.939], [-5.133, 10.331, 23.939], [0.686, 9.508, 23.938], [-5.963, 4.516, 23.936], [0.267, 6.596, 25.14], [-2.223, 9.92, 25.142], [-0.562, 0.78, 25.143], [-3.056, 4.104, 25.142], [-5.551, 7.425, 25.143], [-0.146, 3.678, 26.348], [-2.646, 7.01, 26.343], [-5.128, 10.336, 26.343], [0.682, 9.513, 26.348], [-5.963, 4.518, 26.345], [1.508, 4.941, 27.545], [-0.978, 8.256, 27.544], [-3.47, 11.584, 27.549], [-1.811, 2.444, 27.557], [-4.307, 5.765, 27.549], [-7.208, 6.179, 28.773], [-1.41, 5.343, 28.743], [-3.888, 8.678, 28.751], [1.942, 7.858, 28.745], [-4.721, 2.869, 28.773]]}, "structure_relaxed_in_r2scan": {"lattice_angstrom": [[4.154, 8.308, 0.0], [-8.308, 4.154, 0.0], [0.241, -1.713, 46.221]], "species": ["Si", "Si", "Si", "Si", "Si", "Si", "Si", "Si", "Si", "Si", "La", "La", "La", "La", "La", "As", "As", "As", "As", "As", "In", "In", "In", "In", "In", "La", "As", "As", "As", "As", "As", "Ga", "Ga", "Ga", "Ga", "Ga", "As", "As", "As", "As", "As", "In", "In", "In", "In", "In", "As", "As", "As", "As", "As", "Ga", "Ga", "Ga", "Ga", "Ga", "As", "As", "As", "As", "As", "In", "In", "In", "In", "In", "As", "As", "As", "As", "As", "Ga", "Ga", "Ga", "Ga", "Ga", "As", "As", "As", "As", "As", "In", "In", "In", "In", "In", "As", "As", "As", "As", "As", "Ga", "Ga", "Ga", "Ga", "La", "As", "As", "Ga", "As", "As", "As", "La", "La", "La", "La", "La", "Si", "Si", "Si", "Si", "Si", "Si", "Si", "Si", "Si", "Si", "La", "La", "La", "La", "La", "Si", "Si", "Si", "Si", "Si", "Si", "Si", "Si", "Si", "Si", "La", "La", "La", "La", "La", "Si", "Si", "Si", "Si", "Si", "Si", "Si", "Si", "Si", "Si", "La", "La", "La", "La", "La", "Si", "Si", "Si", "Si", "Si", "Si", "Si", "Si", "Si", "Si", "La", "La", "La", "La", "La"], "cartesian_positions_angstrom": [[1.312, 6.622, -16.156], [-1.263, 9.999, -16.16], [-2.053, 4.158, -16.108], [0.419, 0.833, -16.162], [-4.527, 7.477, -16.167], [0.029, 8.313, -15.067], [2.549, 4.969, -15.006], [-2.494, 11.654, -15.006], [-0.793, 2.496, -14.955], [-3.304, 5.824, -14.956], [-6.205, 6.235, -13.69], [-0.351, 5.391, -13.697], [-3.753, 2.924, -13.697], [2.97, 7.855, -13.659], [-2.921, 8.764, -13.658], [0.023, 8.312, -12.718], [-0.923, 2.498, -12.458], [-3.179, 5.814, -12.443], [-6.591, 3.37, -12.459], [-5.828, 9.096, -12.461], [2.156, 9.211, -10.449], [-2.152, 7.417, -10.432], [-6.226, 6.23, -10.48], [2.148, 6.368, -10.216], [-2.132, 10.26, -10.208], [-2.072, 4.156, -9.89], [-0.096, 6.241, -8.768], [0.109, 10.385, -8.761], [-0.025, 2.073, -8.71], [-4.123, 6.239, -8.705], [-4.15, 10.387, -8.525], [-4.185, 4.185, -7.256], [-4.128, 8.265, -7.259], [-0.02, 0.048, -7.261], [0.038, 4.128, -7.26], [0.004, 8.311, -7.312], [-6.243, 4.158, -5.921], [2.093, 4.152, -5.921], [2.057, 8.309, -5.922], [-2.073, 4.155, -5.931], [-2.05, 8.308, -5.922], [-2.077, 10.385, -4.323], [-6.231, 6.231, -4.323], [2.077, 6.231, -4.323], [-2.077, 2.077, -4.323], [-2.077, 6.231, -4.323], [-4.154, 2.077, -2.726], [-4.154, 6.231, -2.726], [-4.154, 10.385, -2.726], [0.0, 2.077, -2.726], [0.0, 6.231, -2.726], [-4.154, 4.154, -1.363], [-4.154, 8.308, -1.363], [0.0, 0.0, -1.363], [0.0, 4.154, -1.363], [0.0, 8.308, -1.363], [-6.231, 4.154, 0.0], [2.077, 4.154, 0.0], [2.077, 8.308, 0.0], [-2.077, 4.154, 0.0], [-2.077, 8.308, 0.0], [-2.077, 10.385, 1.597], [-6.231, 6.231, 1.597], [2.077, 6.231, 1.597], [-2.077, 2.077, 1.597], [-2.077, 6.231, 1.597], [-4.154, 2.077, 3.195], [-4.154, 6.231, 3.195], [-4.154, 10.385, 3.195], [0.0, 2.077, 3.195], [0.0, 6.231, 3.195], [-4.154, 4.154, 4.557], [-4.154, 8.308, 4.557], [0.0, 0.0, 4.557], [0.0, 4.154, 4.557], [0.0, 8.308, 4.557], [-6.258, 4.094, 5.918], [2.088, 4.265, 5.896], [2.081, 8.279, 5.937], [-2.063, 4.127, 5.89], [-2.079, 8.304, 5.888], [-6.29, 6.284, 7.35], [-1.965, 6.216, 7.458], [-2.092, 2.063, 7.52], [-2.117, 10.311, 7.568], [2.14, 6.266, 7.671], [-4.166, 6.069, 8.789], [0.032, 2.296, 9.023], [-0.022, 10.223, 9.111], [-0.009, 6.258, 9.203], [-4.101, 10.365, 9.316], [-4.24, 4.055, 10.227], [-8.01, 4.383, 10.267], [-0.227, 4.227, 10.622], [0.198, 8.269, 10.667], [-4.053, 7.211, 11.375], [2.466, 8.516, 11.682], [-6.06, 4.581, 11.797], [-4.919, 10.322, 11.886], [-2.438, 4.314, 11.806], [1.48, 4.475, 12.415], [-1.203, 8.251, 12.767], [-4.652, 2.848, 14.004], [-7.198, 6.157, 14.17], [-1.258, 5.398, 14.235], [1.83, 7.757, 14.39], [-3.897, 8.762, 14.476], [-4.296, 5.786, 15.412], [-1.782, 2.415, 15.445], [-3.453, 11.589, 15.503], [-0.971, 8.285, 15.581], [1.508, 4.939, 15.645], [-3.052, 4.096, 16.589], [-0.556, 0.777, 16.679], [-5.563, 7.386, 16.704], [-2.177, 9.961, 16.734], [0.235, 6.602, 16.81], [-2.649, 7.011, 17.916], [-5.126, 10.332, 17.964], [0.696, 9.518, 17.927], [-5.943, 4.524, 17.889], [-0.16, 3.678, 17.934], [-3.056, 4.11, 19.045], [-5.545, 7.429, 19.117], [0.265, 6.602, 19.166], [-2.222, 9.918, 19.126], [-0.551, 0.777, 19.096], [-1.422, 5.341, 20.324], [-3.884, 8.672, 20.34], [1.948, 7.848, 20.34], [-4.705, 2.877, 20.304], [-7.199, 6.172, 20.323], [-1.809, 2.446, 21.532], [-4.294, 5.763, 21.532], [1.514, 4.932, 21.551], [-0.977, 8.263, 21.543], [-3.468, 11.58, 21.54], [-1.383, 5.354, 22.737], [-3.885, 8.674, 22.741], [1.922, 7.845, 22.739], [-4.713, 2.851, 22.722], [-7.216, 6.181, 22.724], [-0.15, 3.687, 23.952], [-2.635, 7.008, 23.953], [-5.13, 10.341, 23.95], [0.686, 9.513, 23.952], [-5.955, 4.52, 23.932], [0.268, 6.598, 25.19], [-2.214, 9.917, 25.193], [-0.569, 0.792, 25.175], [-3.051, 4.094, 25.173], [-5.556, 7.432, 25.186], [-0.159, 3.686, 26.395], [-2.649, 7.012, 26.374], [-5.126, 10.335, 26.375], [0.693, 9.51, 26.391], [-5.964, 4.522, 26.36], [1.507, 4.943, 27.635], [-0.971, 8.252, 27.63], [-3.474, 11.587, 27.6], [-1.812, 2.443, 27.632], [-4.302, 5.762, 27.597], [-7.203, 6.183, 28.817], [-1.409, 5.333, 28.828], [-3.887, 8.674, 28.818], [1.94, 7.861, 28.826], [-4.724, 2.859, 28.817]]}}], "notes_on_the_results": {"notes": ["in cells 1 and 2 the two interfaces together are rich in the semiconductor's anions, as the search could choose among a face's endings and add atoms; a real contact with fewer to draw on could have another barrier", "at electron barriers under 0.17 eV the Fermi level is inside r²SCAN's own conduction band, whose electrons may hold the barrier up", "in all of its cells the two crystals have mixed, so the interface isn't abrupt: the barrier there is that of the mixed layer found, and not of the contact's own crystal and face, and the interface energy includes the heat of that reaction, as far as this thin cell and short search let it go", "the search could add or remove atoms at the chemical potentials given, as if from a reservoir, and the interface energy includes what that gained; had the two crystals been their only source, with pure elements left over or the alloy's proportions shifted, the same cells would give 0.46 J/m², or less if those elements reacted in turn", "along (001) this ordered alloy is a stack of pure planes, and the search tried only three of each face's four endings, so which parent compound's layer meets the contact, and a surplus of up to a plane, may come from that limit or from only a slight preference", "the calculated gap is 0.2 to 0.4 eV narrower than the measured one"]}, "run_times": ["structure search with the learned potential PET-MAD, 3 runs (119 to 167 atoms): 639 to 887 s each on 16 vCPUs (AMD EPYC).", "r²SCAN relaxation in our DFT code, 2 runs (119 to 167 atoms): 89 to 287 s each on 16 vCPUs (AMD EPYC).", "r²SCAN single point in our DFT code (119 atoms): 708 s on 16 vCPUs (AMD EPYC).", "r²SCAN single point in our DFT code (167 atoms): 286 s on 60 vCPUs (Intel Xeon)."]}